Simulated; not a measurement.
{"formula": "NdPt2", "space_group": "Fd-3m", "property": "surface energy and work function", "of": {"face": "(3 3 1)", "termination": "half a plane of Pt, with Nd at 0.22 Å beneath it as cut"}, "method": {"name": "r²SCAN on a slab", "program": "our DFT code", "known_error": "In our r²SCAN tests, work functions were 0.2 eV too low on average and up to 0.7 (37 faces of 16 crystals), and five elements' mean surface energies within 21% of measurement; compounds' are untested."}, "notes": ["The surface stress is rough: in our test on one face of a metal, it went from 0.8 to 1.9 N/m with the mesh and the thickness.", "The cut leaves half of one plane on each side, and a face that ends in a whole plane can have very different values.", "The cut breaks 32.0 Nd–Pt (3.22 Å), 13.7 Pt–Pt (2.74 Å) and 7.6 Nd–Nd (3.36 Å) bonds per nm², for the two new faces together.", "The slab is bare and stoichiometric. A learned potential (PET-OMat) chose its cut and starting positions, from which r²SCAN relaxed it, with its middle held. A reconstruction may have been missed, and no other thickness was tried.", "The values leave out spin–orbit coupling.", "The remaining notes are on the crystal's structure and ground state.", "Nd is calculated as trivalent, with its 4f electrons held in the core, so their moment and levels are left out. Its PAW file is pslibrary's, regenerated with an added f projector that was set by agreement with VASP.", "The ground state's values with spin–orbit coupling are our DFT code's without it, plus the changes that VASP finds in r²SCAN, since our DFT code can't add it with our PAW files that hold 4f electrons in the core."], "structure": {"origin_choice": 2, "cell": {"a": 7.757}, "sites": [["Nd", "8a", 0.125, 0.125, 0.125], ["Pt", "16d", 0.5, 0.5, 0.5]], "relaxed_in": "r²SCAN", "starting_structure": "a measured one from the Crystallography Open Database", "slab": {"atoms": 72, "thickness_A": 10.7, "surface_cell": {"a": 5.48, "b": 23.91, "gamma": 90.0}}}, "values": {"surface_energy_J_per_m2": 1.51, "work_function_eV": 3.49, "tensile_surface_stress_averaged_over_directions_N_per_m": 1.7, "outer_atoms_move_out_from_slab_middle_A": {"Pt": -0.27}}, "ground_state": {"method": "r²SCAN", "program": "our DFT code", "energy_above_hull_meV_per_atom": 0, "magnetic_order_without_4f_moments": "none"}, "notes_on_the_results": {"notes": ["Another cut of this face gives 1.51 J/m², as the mean of its two sides."]}, "run_times": {"this_property": ["The learned potential PET-OMat, first guess at the structure, which DFT may not use (6 atoms): 9 s on 4 vCPUs (AMD EPYC).", "The learned potential PET-OMat, screening and relaxations of candidate slabs, 3 runs (at most 112 atoms): from 60 s (1 face) to 3.5 min (7 faces) on 16 vCPUs (AMD EPYC), summing to 6.3 min.", "Our DFT code, r²SCAN relaxation in a fixed cell, 6 runs (cell with vacuum): from 20 s (18 atoms, 49 k-points, 4 steps) to 3.3 min (72 atoms, 14 k-points, 6 steps) on 16 vCPUs (AMD EPYC), summing to 8.8 min.", "Our DFT code, r²SCAN single point, 10 runs: from 19 s (18 atoms, 100 k-points, cell with vacuum) to 2.6 min (72 atoms, 30 k-points, cell with vacuum) on 16 vCPUs (AMD EPYC), summing to 11 min.", "Our DFT code, r²SCAN single point (6 atoms, 1,500 k-points): 45 s on 4 vCPUs (AMD EPYC).", "Together these used 7.1 vCPU-hours.", "These runs were for 6 cuts of its faces together."]}}